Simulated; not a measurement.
{"formula": "MoNiPdPt", "space_group": "P4mm", "property": "orbital make-up of the electronic states", "method": {"name": "r²SCAN, with Löwdin's projections of the states", "program": "our DFT code", "known_error": "In our tests on 61 crystals, our DFT code and VASP agreed within 0.05 eV on a centre and 1 point on a share nine times in ten, but another choice of orbitals often changes a share by 10 to 60% of itself, and typically moves a centre by 0.1 eV, or by 0.3 for an early metal's d and 0.7 for a metal's p."}, "notes": ["Our DFT code projects the states on free atoms' orbitals, made orthogonal by Löwdin's method, and our own script averages over energy, so counts and shares are approximate.", "A shell's centre is the mean energy of the middle 80% of its filled states, over all its element's atoms, and its marks are the means around their 10% and 90% points. Its count includes its share of the bonds, so a formally empty shell has one too.", "Energies are from the Fermi level, and states are counted down to −12 eV, or −17 for Mo 4d. A shell may have gaps between its marks, so its centre is a mean and needn't be a level. Weight in a distant band can pull a mark far out, and the centre too.", "Densities of states are of both spins, and are converged to about 5%, except beside narrow peaks and in dips. Those at the Fermi level are averaged over about 0.1 eV, so beside a steep edge they take in its tail.", "The rest of the states lies in shells that aren't named, such as most elements' outer s, or in no orbital, as between the atoms. Most metals' empty p shells aren't projected on, so their neighbours' counts and shares take in part of that weight.", "These states are calculated without spin–orbit coupling, which would split Pt 5d."], "values": {"filled_shells": {"Mo 4d": {"electrons_per_atom": 5.2, "centre_eV": -3.06, "lower_mark_eV": -5.7, "upper_mark_eV": -0.6}, "Ni 3d": {"electrons_per_atom": 8.8, "centre_eV": -1.93, "lower_mark_eV": -3.7, "upper_mark_eV": -0.6}, "Pd 4d": {"electrons_per_atom": 9.3, "centre_eV": -2.83, "lower_mark_eV": -5.0, "upper_mark_eV": -0.8}, "Pt 5d": {"electrons_per_atom": 8.9, "centre_eV": -3.81, "lower_mark_eV": -6.0, "upper_mark_eV": -1.2}}, "states_at_the_fermi_level_per_eV_per_atom": 0.71, "mean_states_per_eV_per_atom_in_ranges_from_the_fermi_level": {"−1.5 to 0 eV": 1.41, "−0.3 to 0 eV": 0.81, "0 to 0.3 eV": 0.73, "0 to 1.5 eV": 0.65}, "shares_at_the_fermi_level_percent": {"Mo 4d": 29, "Ni 3d": 23, "Pd 4d": 18, "Pt 5d": 16, "the rest": 14}, "states_at_the_fermi_level_per_eV_per_atom_of_its_element": {"Mo 4d": 0.83, "Ni 3d": 0.64, "Pd 4d": 0.51, "Pt 5d": 0.45}}, "structure": {"cell": {"a": 2.729, "c": 7.505}, "sites": [["Mo", "1a", 0, 0, 0], ["Ni", "1b", 0.5, 0.5, 0.2228], ["Pd", "1a", 0, 0, 0.4604], ["Pt", "1b", 0.5, 0.5, 0.7385]], "relaxed_in": "r²SCAN", "starting_structure": "a calculated one from the Alexandria database"}, "ground_state": {"method": "r²SCAN", "program": "our DFT code", "energy_above_hull_meV_per_atom": 71, "magnetic_order": "none"}, "notes_on_the_results": {"notes": ["Within 1.5 eV of the Fermi level the density of states, per eV and atom and averaged over about 0.1 eV, is highest (1.78) at −1.20 eV. Within 1.5 eV of the Fermi level it is lowest (0.42) at +1.25 eV."]}, "run_times": {"this_property": ["Our DFT code, r²SCAN single point with density of states (4 atoms, 845 k-points, 5,184-point k-mesh for the density of states): 41 s on 4 vCPUs (AMD EPYC)."]}}